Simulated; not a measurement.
{"formula": "C12H18BaN8O10", "space_group": "C2", "property": "electric field gradients and quadrupole couplings", "method": {"name": "r²SCAN+rVV10", "program": "dft", "known_error": "In our tests on 74 crystals, 83 quadrupole couplings of various elements lay typically 10% from the measured ones, and within 25% four times in five, though small ones can be far off."}, "notes": ["The gradients are for atoms at rest. Vzz is the tensor's principal value of largest size. A coupling is the size of eQVzz/h, for the isotope's tabulated quadrupole moment Q (Stone, IAEA, INDC(NDS)-0833, 2021). A site's number counts its element's sites in the structure's order.", "Our tests had no ²H, and no ¹⁴N in a molecule. Where water or a CH₃, NH₃ or NH₄ group turns, a measured coupling is an average, and can be far smaller.", "The remaining notes are on the crystal's structure and ground state.", "The gap in r²SCAN+rVV10 is typically 20 to 30% too narrow, by our tests."], "caution": "Some of these results are doubtful; see the notes after them.", "values": {"sites": {"Ba": {"Vzz_1e21_V_per_m2": 5.96, "asymmetry": 0.53, "isotope": "137Ba", "quadrupole_coupling_size_MHz": 34.0, "highest_NQR_line_MHz": 17.8}, "C1": {"Vzz_1e21_V_per_m2": 3.84, "asymmetry": 0.2}, "C2": {"Vzz_1e21_V_per_m2": 3.43, "asymmetry": 0.23}, "C3": {"Vzz_1e21_V_per_m2": 1.13, "asymmetry": 0.83}, "C4": {"Vzz_1e21_V_per_m2": -1.54, "asymmetry": 0.06}, "C5": {"Vzz_1e21_V_per_m2": -2.1, "asymmetry": 0.05}, "C6": {"Vzz_1e21_V_per_m2": -2.18, "asymmetry": 0.58}, "O1": {"Vzz_1e21_V_per_m2": -13.2, "asymmetry": 0.41, "isotope": "17O", "quadrupole_coupling_size_MHz": 8.18, "highest_NQR_line_MHz": 2.38}, "O2": {"Vzz_1e21_V_per_m2": -12.7, "asymmetry": 0.54, "isotope": "17O", "quadrupole_coupling_size_MHz": 7.86, "highest_NQR_line_MHz": 2.25}, "O3": {"Vzz_1e21_V_per_m2": 21.8, "asymmetry": 0.68, "isotope": "17O", "quadrupole_coupling_size_MHz": 13.5, "highest_NQR_line_MHz": 3.76}, "O4": {"Vzz_1e21_V_per_m2": 21.7, "asymmetry": 0.8, "isotope": "17O", "quadrupole_coupling_size_MHz": 13.4, "highest_NQR_line_MHz": 3.67}, "O5": {"Vzz_1e21_V_per_m2": -20.7, "asymmetry": 0.99, "isotope": "17O", "quadrupole_coupling_size_MHz": 12.8, "highest_NQR_line_MHz": 3.39}, "N1": {"Vzz_1e21_V_per_m2": 2.77, "asymmetry": 0.54, "Vzz_axis": "towards a neighbouring C", "isotope": "14N", "quadrupole_coupling_size_MHz": 1.37, "highest_NQR_line_MHz": 1.21}, "N2": {"Vzz_1e21_V_per_m2": 0.38, "asymmetry": 0.65, "Vzz_axis": "at 73° to its shortest bond (to O)", "isotope": "14N", "quadrupole_coupling_size_MHz": 0.19, "highest_NQR_line_MHz": 0.173}, "N3": {"Vzz_1e21_V_per_m2": -6.42, "asymmetry": 0.31, "Vzz_axis": "at 51° to its shortest bond (to C)", "isotope": "14N", "quadrupole_coupling_size_MHz": 3.17, "highest_NQR_line_MHz": 2.63}, "N4": {"Vzz_1e21_V_per_m2": -4.12, "asymmetry": 0.32, "Vzz_axis": "at 89° to the line to its nearest atom, an H", "isotope": "14N", "quadrupole_coupling_size_MHz": 2.04, "highest_NQR_line_MHz": 1.69}, "H1": {"Vzz_1e21_V_per_m2": 2.82, "asymmetry": 0.05, "isotope": "2H", "quadrupole_coupling_size_MHz": 0.195, "highest_NQR_line_MHz": 0.149}, "H2": {"Vzz_1e21_V_per_m2": 2.6, "asymmetry": 0.05, "isotope": "2H", "quadrupole_coupling_size_MHz": 0.18, "highest_NQR_line_MHz": 0.137}, "H3": {"Vzz_1e21_V_per_m2": 2.63, "asymmetry": 0.05, "isotope": "2H", "quadrupole_coupling_size_MHz": 0.181, "highest_NQR_line_MHz": 0.138}, "H4": {"Vzz_1e21_V_per_m2": 1.76, "asymmetry": 0.03, "isotope": "2H", "quadrupole_coupling_size_MHz": 0.122, "highest_NQR_line_MHz": 0.092}, "H5": {"Vzz_1e21_V_per_m2": 2.66, "asymmetry": 0.02, "isotope": "2H", "quadrupole_coupling_size_MHz": 0.184, "highest_NQR_line_MHz": 0.139}, "H6": {"Vzz_1e21_V_per_m2": 2.72, "asymmetry": 0.05, "isotope": "2H", "quadrupole_coupling_size_MHz": 0.188, "highest_NQR_line_MHz": 0.143}, "H7": {"Vzz_1e21_V_per_m2": 3.29, "asymmetry": 0.11, "isotope": "2H", "quadrupole_coupling_size_MHz": 0.227, "highest_NQR_line_MHz": 0.177}, "H8": {"Vzz_1e21_V_per_m2": 2.94, "asymmetry": 0.09, "isotope": "2H", "quadrupole_coupling_size_MHz": 0.203, "highest_NQR_line_MHz": 0.157}, "H9": {"Vzz_1e21_V_per_m2": 2.96, "asymmetry": 0.09, "isotope": "2H", "quadrupole_coupling_size_MHz": 0.205, "highest_NQR_line_MHz": 0.158}}}, "structure": {"cell": {"a": 24.65, "b": 4.641, "c": 8.18, "beta": 103.92}, "sites": [["Ba", "2a", 0, 0.0157, 0], ["C", "4c", 0.0459, 0.4013, 0.3202], ["C", "4c", 0.0859, 0.5329, 0.4742], ["C", "4c", 0.1433, 0.579, 0.4379], ["C", "4c", 0.1857, 0.6966, 0.5834], ["C", "4c", 0.2228, 0.9868, 0.7855], ["C", "4c", 0.2387, 0.5977, 0.6521], ["O", "4c", 0.0213, 0.1706, 0.3399], ["O", "4c", 0.0408, 0.5307, 0.1826], ["O", "4c", 0.0831, 0.7609, 0.8668], ["O", "4c", 0.1218, 0.0471, 0.0711], ["O", "4c", 0.1677, 0.6765, 1.0123], ["N", "4c", 0.0897, 0.346, 0.6246], ["N", "4c", 0.1251, 0.8257, 0.9845], ["N", "4c", 0.1764, 0.9416, 0.668], ["N", "4c", 0.2386, 0.2845, 0.2203], ["H", "4c", 0.052, 0.243, 0.6153], ["H", "4c", 0.0683, 0.7403, 0.4991], ["H", "4c", 0.0971, 0.4721, 0.7322], ["H", "4c", 0.1215, 0.1871, 0.6368], ["H", "4c", 0.137, 0.7236, 0.3293], ["H", "4c", 0.1584, 0.3741, 0.3996], ["H", "4c", 0.199, 0.273, 0.1467], ["H", "4c", 0.2302, 0.161, 0.875], ["H", "4c", 0.2385, 0.9171, 0.3795]], "relaxed_in": "r²SCAN+rVV10", "starting_structure": "a measured one from the Crystallography Open Database"}, "ground_state": {"method": "r²SCAN+rVV10", "program": "dft", "energy_above_hull_meV_per_atom": 292, "magnetic_order": "none"}, "notes_on_the_results": {"notes": ["By Löwdin's projections, N1's p orbital along the axis of Vzz holds 1.26 electrons, and the two across it 1.42 each on average; N3's p orbital along the axis of Vzz holds 1.53 electrons, and the two across it 1.21 each on average; N4's p orbital along the axis of Vzz holds 1.49 electrons, and the two across it 1.25 each on average. These counts move charge from anions to cations, so they compare only between sites with like neighbours, and to about 0.03 electron. In our tests such counts followed large changes of a gradient, but not always those of about 10%.", "Where the asymmetry is near 1, Vzz's sign and axis say little."]}, "run_times": {"this_property": ["r²SCAN+rVV10 single point with electric field gradients (49 atoms, 96 k-points): 31 s on 16 vCPUs (AMD EPYC).", "r²SCAN+rVV10 single point (49 atoms, 96 k-points): 64 s on 16 vCPUs (AMD EPYC).", "Together these used 25 vCPU-minutes."]}}